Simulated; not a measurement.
{"formula": "MnPdTe4", "space_group": "C2/m", "property": "plasma frequency and Fermi velocity", "method": {"name": "r²SCAN+rVV10", "program": "The DFT code and BoltzTraP2 26.3.1", "known_error": "In our tests on 28 metals, its plasma frequencies missed the measured ones by 13% in the median and were mostly too high, most of all in the magnets Fe and FeSn, at 1.7 and 2.6 times the measured."}, "notes": ["BoltzTraP2 interpolated the bands from 1385 irreducible k-points. The sums over the Fermi surface are at 300 K, without spin–orbit coupling. The plasma frequency is Drude's, unscreened. All electrons are taken to have one mean free path λ, which isn't calculated. Correlations that make electrons heavier are left out.", "These are the figures of the magnetic order that is given, and can change much with that order.", "The remaining notes are on the crystal's structure and ground state.", "r²SCAN+rVV10 can give a metal moments that are too large, or that the real one lacks, and can choose the wrong order."], "structure": {"cell": {"a": 13.082, "b": 3.99, "c": 6.973, "beta": 123.24}, "sites": [["Mn", "2a", 0, 0, 0], ["Pd", "2d", 0, 0.5, 0.5], ["Te", "4i", 0.1301, 0, 0.4663], ["Te", "4i", 0.3695, 0, 0.0357]], "relaxed_in": "r²SCAN+rVV10", "starting_structure": "a calculated one, made by putting other elements into a structure from the Materials Project or the Crystallography Open Database and relaxing it with the learned potential PET-OMat"}, "values": {"plasma_frequency_eV": 3.51, "rms_fermi_velocity_1e5_m_per_s": 5.58, "resistivity_times_mean_free_path_1e-16_ohm_m2": 24.0, "lowest_plasma_frequency_eV": 3.1, "highest_plasma_frequency_eV": 3.74, "resistivity_times_mean_free_path_along_best_axis_1e-16_ohm_m2": 20.4, "resistivity_times_mean_free_path_along_worst_axis_1e-16_ohm_m2": 34.0}, "ground_state": {"method": "r²SCAN+rVV10", "program": "dft", "energy_above_hull_meV_per_atom": 24, "magnetic_order": "antiferromagnetic"}, "notes_on_the_results": {"notes": ["The plasma frequency is 3.74 eV at 6° from a, 3.64 along b and 3.10 at 6° from the normal to the ab plane, with a root mean square of 3.51. On their own k-mesh, these sums have 0.38 states per eV and atom at the Fermi level.", "The resistivity times λ is 20.4 × 10⁻¹⁶ Ω m² at 6° from a, 21.4 along b and 34.0 at 6° from the normal to the ab plane, with a harmonic mean of 24.0."]}, "run_times": {"this_property": ["r²SCAN+rVV10 single point with band energies, 10 runs (12 atoms, 320 k-points, spin-polarised): from 36 s (bands at 82 k-points) to 1.8 min (bands at 320 k-points) on 16 vCPUs (AMD EPYC), summing to 11 min.", "BoltzTraP2, band interpolation and Boltzmann transport, 4 runs (12 atoms): from 7 s (18 bands, 82 irreducible k-points) to 14 s (20 bands, 1,385 irreducible k-points) on 4 vCPUs (AMD EPYC), summing to 40 s.", "Together these used 3.0 vCPU-hours."]}}